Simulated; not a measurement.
{"formula": "Ca2Ni2Si", "space_group": "Immm", "property": "orbital make-up of the electronic states", "method": {"name": "r²SCAN, with Löwdin's projections of the states", "program": "our DFT code", "known_error": "In our tests on 61 crystals, our DFT code and VASP agreed within 0.05 eV on a centre and 1 point on a share nine times in ten, but another choice of orbitals often changes a share by 10 to 60% of itself, and typically moves a centre by 0.1 eV, or by 0.3 for an early metal's d and 0.7 for a metal's p."}, "notes": ["Our DFT code projects the states on free atoms' orbitals, made orthogonal by Löwdin's method, and our own script averages over energy, so counts and shares are approximate.", "A shell's centre is the mean energy of the middle 80% of its filled states, over all its element's atoms, and its marks are the means around their 10% and 90% points. Its count includes its share of the bonds, so a formally empty shell has one too.", "Energies are from the Fermi level, and states are counted down to −12 eV, or −17 for Si 3p. A shell may have gaps between its marks, so its centre is a mean and needn't be a level. Weight in a distant band can pull a mark far out, and the centre too.", "Densities of states are of both spins, and are converged to about 5%, except beside narrow peaks and in dips. Those at the Fermi level are averaged over about 0.1 eV, so beside a steep edge they take in its tail.", "The rest of the states lies in shells that aren't named, such as most elements' outer s, or in no orbital, as between the atoms. Most metals' empty p shells aren't projected on, so their neighbours' counts and shares take in part of that weight.", "The empty d shell of Ca is projected on for the shares, and not for the counts.", "The d shell of Ca is wide enough to take in part of the neighbours' states, so its weight at the Fermi level can be too high."], "values": {"filled_shells": {"Ni 3d": {"electrons_per_atom": 9.0, "centre_eV": -1.81, "lower_mark_eV": -3.0, "upper_mark_eV": -1.0}, "Si 3p": {"electrons_per_atom": 3.6, "centre_eV": -3.13, "lower_mark_eV": -4.9, "upper_mark_eV": -0.5}}, "states_at_the_fermi_level_per_eV_per_atom": 0.53, "mean_states_per_eV_per_atom_in_ranges_from_the_fermi_level": {"−1.5 to 0 eV": 0.96, "−0.3 to 0 eV": 0.48, "0 to 0.3 eV": 0.46, "0 to 1.5 eV": 0.53}, "shares_at_the_fermi_level_percent": {"Ni 3d": 36, "Si 3p": 25, "Ca 3d": 23, "the rest": 16}, "states_at_the_fermi_level_per_eV_per_atom_of_its_element": {"Ca 3d": 0.3, "Ni 3d": 0.48, "Si 3p": 0.67}}, "structure": {"cell": {"a": 3.917, "b": 5.307, "c": 8.968}, "sites": [["Ca", "4i", 0, 0, 0.3105], ["Ni", "4g", 0, 0.2321, 0], ["Si", "2b", 0, 0.5, 0.5]], "relaxed_in": "r²SCAN", "starting_structure": "a calculated one from the Alexandria database"}, "ground_state": {"method": "r²SCAN", "program": "our DFT code", "energy_above_hull_meV_per_atom": 21, "magnetic_order": "none"}, "notes_on_the_results": {"notes": ["Within 1.5 eV of the Fermi level the density of states, per eV and atom and averaged over about 0.1 eV, is highest (2.63) at the lower end of that range. Within 1.5 eV of the Fermi level it is lowest (0.36) at +1.15 eV."]}, "run_times": {"this_property": ["Our DFT code, r²SCAN single point with density of states, 2 runs (5 atoms, 10×10×10 k-mesh, 18×18×18 k-mesh for the density of states): 19 to 20 s each on 16 vCPUs (Intel Xeon).", "Of these, the runs added for the analysis of the shells (methods run: r²SCAN) used 5.1 vCPU-minutes.", "Of these, the runs added for the analysis of the Fermi level (methods run: r²SCAN) used 5.3 vCPU-minutes.", "A calculation may also rest on runs that weren't added for it."]}}